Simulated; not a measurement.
{"formula": "LaCuO2", "space_group": "R-3m", "property": "surface energy and band edges", "of": {"face": "(0 2 -2 1)", "termination": "half a plane of La, with O at 0.65 Å beneath it as cut"}, "method": {"name": "r²SCAN on a slab, with HSE06 for the band edges that are marked so", "program": "dft", "known_error": "In our tests on ten faces, ionisation energies were on average 0.4 eV off in HSE06 and 0.8 in r²SCAN, and up to 1.1 and 1.7 too low (MgO), and seven faces' affinities 0.3 and 0.4 eV off on average, and up to 0.9 and 1.2; the surface energy is untested."}, "notes": ["The band edges are the crystal's own, and leave out the face's states in the gap.", "The cut leaves half of one plane on each side, and a face that ends in a whole plane can have very different values.", "The cut breaks 11.5 La–O (2.45 Å) bonds per nm², for the two new faces together.", "The slab is bare and stoichiometric. A learned potential (PET-OMat) chose its cut and starting positions, from which r²SCAN relaxed it, with its middle held. A reconstruction may have been missed.", "The remaining notes are on the crystal's structure and ground state.", "r²SCAN binds monovalent Cu in oxides too weakly against divalent Cu and the metal, by about 0.1 eV for each Cu atom in our test against measurement. So it makes Cu₂O unstable against CuO and Cu, though the real one is stable.", "r²SCAN puts Cu's and Ag's filled d levels too high, so such a compound's gap is typically 0.8 to 1.5 eV too narrow, and can close."], "values": {"surface_energy_J_per_m2": 0.89, "ionisation_energy_eV": 3.46, "electron_affinity_eV": 0.72, "ionisation_energy_hse06_eV": 4.22, "electron_affinity_hse06_eV": 0.35, "gap_at_face_eV": 2.07, "filled_surface_states_above_valence_top_eV": 0.15, "empty_surface_states_below_conduction_bottom_eV": 0.51, "tensile_surface_stress_averaged_over_directions_N_per_m": -0.2, "outer_atoms_move_out_from_slab_middle_A": {"La": -0.2}}, "structure": {"cell": {"a": 3.852, "c": 16.89}, "sites": [["La", "3a", 0, 0, 0], ["Cu", "3b", 0, 0, 0.5], ["O", "6c", 0, 0, 0.3937]], "relaxed_in": "r²SCAN", "starting_structure": "a measured one from the Crystallography Open Database", "slab": {"atoms": 88, "thickness_A": 18.3, "surface_cell": {"a": 7.7, "b": 11.48, "gamma": 99.7}}}, "ground_state": {"method": "r²SCAN", "program": "dft", "energy_above_hull_meV_per_atom": 19, "magnetic_order": "none"}, "run_times": {"this_property": ["The learned potential PET-OMat, first guess at the structure, which DFT may not use (4 atoms): 11 s on 4 vCPUs (AMD EPYC).", "The learned potential PET-OMat, screening and relaxations of candidate slabs, 3 runs (at most 128 atoms): from 30 s (1 face) to 2.8 min (12 faces) on 16 vCPUs, summing to 4.9 min.", "r²SCAN relaxation in a fixed cell, 6 runs (cell with vacuum): from 25 s (20 atoms, 15 k-points, 4 steps) to 18 min (88 atoms, 6 k-points, 5 steps) on 16 vCPUs (AMD EPYC), summing to 25 min.", "r²SCAN single point, 7 runs: from 2 s (4 atoms, 156 k-points) to 28 s (28 atoms, 12 k-points, cell with vacuum) on 4 vCPUs (AMD EPYC), summing to 81 s.", "r²SCAN single point, 5 runs (cell with vacuum): from 31 s (28 atoms, 24 k-points) to 2.4 min (88 atoms, 6 k-points) on 16 vCPUs (AMD EPYC), summing to 5.4 min.", "r²SCAN single point with band energies, 3 runs (cell with vacuum): from 35 s (28 atoms, 24 k-points, bands at 26 k-points) to 9.7 min (88 atoms, 6 k-points, bands at 17 k-points) on 16 vCPUs, summing to 12 min.", "r²SCAN single point with band energies, 2 runs (4 atoms, bands at 1 k-point): 1 s (108 k-points) and 2 s (196 k-points) on 4 vCPUs (AMD EPYC).", "HSE06 single point with band energies (4 atoms, 196 k-points, bands at 1 k-point): 13 s on 16 vCPUs (AMD EPYC).", "HSE06 single point, 2 runs (cell with vacuum): 3.1 min (20 atoms, 8 k-points) and 3.9 min (28 atoms, 4 k-points) on 16 vCPUs.", "HSE06 single point (56 atoms, 4 k-points, cell with vacuum): 70 min on 32 vCPUs (Intel Xeon).", "Together these used 52 vCPU-hours.", "These runs were for 3 cuts of its faces together."]}}